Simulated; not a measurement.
{"film": "amorphous In₂O₃", "defect": "one H in an oxygen vacancy", "method": "Plane-wave PAW DFT in VASP 6.6.1, with the potentials In_d, Ga_d_GW, Zn, O and H, at 450 eV, in a periodic amorphous cell of about 72 metal atoms, made self-consistent at the one k-point (¼, ¼, ¼). Each run begins with a rough one in PBEsol, which in a charged cell gives a BRMIX warning, as it starts from neutral atoms. Every run is a single point at a structure that r²SCAN relaxed in our DFT code, in a cell that a learned potential had quenched. A defect's structure is a minimum from a search about one site. It needn't be the lowest there, nor its charge the stable one. The cell has one defect for about 100 O, and a uniform background cancels any charge. Its O are matched to the perfect film's by the least movement, which also names any vacant site, and a distance from the defect is from the nearest of that site and its H. r²SCAN and LAK are meta-GGAs, and HSE06 is a screened hybrid. A shift is a core electron's binding energy, as XPS sees it, less its element's mean in the perfect cell. An initial-state shift has no hole, and is that of the depth of r²SCAN's 1s level, for the metals too. A shift with the hole comes from the cost in total energy of taking an electron from one atom's O 1s, In 3d, Ga 2p or Zn 2p shell and out of the cell, while the valence electrons relax, without spin, and the atoms and the other core electrons are held. That cost less the 1s level's depth is set against its mean over eight O, or two atoms of that metal, drawn at random from the perfect cell, and the difference is added to the initial-state shift. A defect's cell is aligned with the perfect one on the levels of the half of the atoms that lie furthest from the defect. The atoms described are any hydroxyl's O, the nearest metal to any H on metal and, where electrons are trapped, the nearby metal or pair of metals whose spheres gain most s electrons in r²SCAN. Beside an H, those must also match the metals that hold the electrons in our DFT code. If that leaves no O or no metal, the most changed one is added, which is that within 4 Å whose 1s level the defect moves most, up or down. In, Ga and Zn count as bonded to O within 2.65, 2.35 and 2.5 Å, and to H within 2.45, 2.2 and 2.25, and H to O within 1.3.", "film's_making": "The film is modelled by 7 cubic, periodic and stoichiometric cells of 180 atoms, with no surface and no hydrogen of their own. A learned potential cooled each from a melt, at 30 K/ps from 1,900 to 700 K, at no pressure. Most compositions were cooled more slowly, but those like this one then tend to crystallise. 5 more of this film's cells were dropped for beginning to crystallise. r²SCAN relaxed the cells to zero pressure, though a cube keeps a shear stress of about 1 GPa, and aged them: it put a vacancy (neutral, and +2) or a proton at each O, or a hydride beside each metal atom, relaxed, undid that and relaxed again, and kept any form that was over 0.04 eV lower with no O–O or metal–metal bond. A wider search can still find lower ones. A sputtered or ALD film isn't made so, and its structure may differ.", "known_errors": "An initial-state shift can have the wrong sign beside a defect: in our first 450 or so defects, r²SCAN's hole added 0.4 to 1.0 eV at a hydroxyl, and took 0.3 to 1.0 eV from a metal with trapped electrons, 0.2 ± 0.1 from a hydride's metal and 0.1 ± 0.2 from an O beside a vacancy. Beside a charged defect that was alone, with no free carriers, the shifts would be roughly 0.2 eV higher for each positive charge and lower for each negative one, which can be 100% of them, and that isn't added. The few drawn atoms leave the zero of the shifts with a hole unsure by about 0.04 eV, or 8% of a shift of 0.5 eV. In five defects' cells, a cutoff of 600 eV or four k-points moved r²SCAN's shifts by at most 0.01 eV, or 2% of their mean size. Between gases, such shifts were within about 5% of those of PySCF with all electrons, though each metal had only two or three gases. No larger cell was tried, and no second code has repeated a film.", "lab_check": "Against hydroxyls' measured O 1s shifts in eight crystalline hydroxides and oxyhydroxides, r²SCAN's were 14% (0.16 eV) off on average, mostly too small, which passes our bar of 25%. LAK's and HSE06's were 12% off. In amorphous InGaZnO₄, ZnGa₂O₄ and ZnAl₂O₄, seven separations of O 1s from a metal's line, less the same in that metal's own oxide, were 92% (0.23 eV) off in r²SCAN, which misses that bar, though the sources themselves scatter by 0.1 to 0.3 eV. The shifts of metal–metal bonds in GaSe and InSe had the right sign and were 33% too small, but are too few for a test. No shift at a vacancy or a hydride was checked.", "series": "XPS shifts: single H atoms in oxygen vacancies in amorphous In₂O₃", "cell": {"name": "cell 4, site 148", "atoms_with_no_defect": "In72 O108", "side_Å": 13.44, "film's_density_g/cm³": 6.77}, "charge": "+1", "hydrogen_is": "H on metal", "metals_about_the_vacant_site_in_the_perfect_film": "In4", "atoms_within_4_Å_of_the_defect_or_described_below,_by_their_numbers_in_this_cell,_xyz_in_Å": "the vacant site: -0.28 -0.07 -0.20; H 179: 0.00 0.00 0.00; In 36: 1.08 -1.23 -0.97; In 23: -0.69 1.08 1.61; In 5: 0.04 1.80 -1.53; In 50: -2.29 -0.98 -1.41; O 164: -1.91 0.90 -2.07; O 146: 0.70 0.11 -2.69; O 108: -0.92 2.60 0.13; O 86: -2.69 0.66 1.08; O 79: -0.69 -2.44 -1.68; O 150: -0.27 -0.32 3.04; O 175: 0.99 -2.89 0.34; O 142: -2.50 -2.16 0.30; O 96: 1.94 2.36 -0.91; O 113: 1.13 2.08 2.16; O 155: 2.51 -0.70 1.88; O 87: 3.11 -0.53 -0.80; In 16: -3.41 1.89 -0.65; In 13: -0.95 -3.74 0.22; In 65: 1.81 0.45 3.45; In 38: 2.15 -2.71 1.99", "atoms": [{"line": "O 1s of atom 164", "is": "the most changed O within 4 Å", "neighbours_(and_how_many_O_each_metal_has)": "In at 2.03 Å (5 O), In at 2.21 Å (5 O), In at 2.29 Å (6 O), In at 2.29 Å (6 O)", "from_the_defect_Å": 2.66, "in_the_perfect_film": "In at 2.07 Å (6 O), In at 2.24 Å (6 O), In at 2.25 Å (6 O), In at 2.28 Å (6 O)", "moved_from_there_Å": 0.16, "initial-state_shift_in_r²SCAN_eV": 0.68, "of_which_the_change_from_the_perfect_film_eV": 0.38, "shift_with_the_hole_eV": {"r²SCAN": 0.55, "LAK": 0.58, "HSE06": 0.58}}, {"line": "In 3d of atom 36", "is": "the nearest metal to an H on metal", "neighbours": "O at 2.12, 2.15, 2.18, 2.21 and 2.26 Å; H at 1.91 Å; nearest metal In at 3.23 Å", "from_the_defect_Å": 1.91, "in_the_perfect_film": "O at 2.05, 2.13, 2.13, 2.16, 2.29 and 2.31 Å; nearest metal In at 3.17 Å", "moved_from_there_Å": 0.1, "initial-state_shift_in_r²SCAN_eV": 0.18, "of_which_the_change_from_the_perfect_film_eV": 0.39, "shift_with_the_hole_eV": {"r²SCAN": 0.04, "LAK": 0.04, "HSE06": 0.04}}], "other_atoms_within_4_Å": {"columns": "the atom (and its neighbours), its distance from the defect in Å, its initial-state shift in r²SCAN, and the change in that from the perfect film, in eV", "rows": ["In 23 (5 O and 1 H, was 6 O) 2.06 0.07 0.43", "In 5 (5 O and 1 H, was 6 O) 2.32 0.20 0.46", "In 50 (5 O, was 6 O) 2.52 0.46 0.19", "O 146 (In4) 2.68 0.08 0.26", "O 108 (In3, was In4) 2.76 0.07 0.29", "O 86 (In4) 2.83 0.30 0.09", "O 79 (In4) 2.83 0.12 0.19", "O 150 (In3) 3.07 -0.15 0.11", "O 175 (In3) 3.07 0.11 0.12", "O 142 (In4) 3.09 0.32 0.12", "O 96 (In3) 3.18 -0.04 0.14", "O 113 (In4) 3.20 0.08 0.05", "O 155 (In3) 3.21 -0.30 -0.01", "O 87 (In4) 3.26 0.05 -0.05", "In 16 (6 O) 3.72 0.33 0.05", "In 13 (6 O) 3.76 0.08 0.09", "In 65 (6 O) 3.92 -0.27 0.02", "In 38 (4 O) 3.99 -0.24 0.01"]}, "initial-state_shifts_in_r²SCAN_of_the_cell's_107_O": {"mean_change_from_the_perfect_film_of_the_12_within_4_Å_eV": 0.14, "greatest_eV": {"here": 0.8, "at_the_same_sites_in_the_perfect_film": 0.6}, "number_over_+0.8_eV": {"here": 0, "at_the_same_sites_in_the_perfect_film": 0}}, "rough_addition_to_the_shifts_beside_the_defect_if_it_were_alone,_with_no_background_or_free_carriers,_as_a_point_charge_in_the_film's_calculated_static_permittivity_eV": 0.16, "mean_seconds_for_one_hole_on_16_vCPUs,_with_the_last_two_starting_from_r²SCAN's_orbitals": {"the start in PBEsol": 200, "r²SCAN": 304, "LAK": 405, "HSE06": 1754}, "run_times": ["r²SCAN ground state, with core levels and field gradients, in VASP, 2 runs (180 atoms): 604 to 721 s each on 16 vCPUs (AMD EPYC, Intel Xeon).", "single points with a core hole in r²SCAN, then LAK, then HSE06, in VASP, 2 runs (180 atoms): 2,337 to 2,991 s each on 16 vCPUs (Intel Xeon).", "LAK ground state, with core levels and field gradients, in VASP (180 atoms): 905 s on 16 vCPUs (AMD EPYC).", "HSE06 ground state, with core levels and field gradients, in VASP (180 atoms): 1,692 s on 16 vCPUs (Intel Xeon)."]}